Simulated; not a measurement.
{"formula": "Tm6UO12", "space_group": "R-3", "property": "point defect", "of": {"defect": "interstitial Tm"}, "method": {"name": "r²SCAN supercell at one k-point, searched from several starting structures in PBEsol, relaxed in VASP, given its energies by single points in our DFT code, corrected for its size, and set against HSE06's band edges, with the 4f electrons of Tm held in the core, as many as Tm³⁺ has", "program": "VASP 6.6.1 for the supercells' structures, with our DFT code for their energies, our DFT code for the band edges and the permittivity, and pydefect 0.10.1 for the correction", "known_error": "This sort of defect wasn't checked systematically, but donors' levels deeper than 0.1 eV were 0.4 eV from measured ones on average, and anion vacancies' 0.6 eV; any level at which the 4f shell of Tm gains or loses an electron is missing, and so is any charge that needs one; formation energies were 0.5 eV off for Schottky and Frenkel pairs, nearly all in halides, and a like calculation of neutral oxygen vacancies was 0.8 eV off. All those tests but the oxygen vacancies' had VASP's energies for the supercells, and not our DFT code's. The cells weren't relaxed again in our DFT code, which would usually change the energies only slightly. A capture's relaxation and emission peak are more sensitive to that."}, "notes": ["Charges from +3 to +1 were calculated, in a supercell of 76 atoms whose images lie 9.8 Å apart. There, at one mean-value k-point, away from Γ, VASP relaxed six defect structures with PBEsol, and then, with r²SCAN, the best at each charge that the defect held. A relaxation stops, often at its first step in the second functional, once it is predicted to gain under 4 meV more in the first or 8 meV in the second, and that gain is counted. One that runs out of steps may have up to 50 meV left. The size correction (after Kumagai and Oba) uses a static permittivity of 13.9 to 15.1 by axis.", "The remaining notes are on the crystal's structure and ground state.", "Tm is calculated as trivalent, with its 4f electrons held in the core, so their moment and levels are left out. Its PAW file is pslibrary's, regenerated with an added f projector that was set by agreement with VASP.", "Tm's empty 4f level may really lie below the conduction band, and narrow the gap.", "Where empty 5f levels set the gap, that in r²SCAN can be far narrower than a hybrid functional's, and we haven't tested it against measurement.", "The ground state's values with spin–orbit coupling are our DFT code's without it, plus the changes that VASP finds in r²SCAN, since our DFT code can't add it with our PAW files that hold 4f electrons in the core."], "caution": "Some of these results are doubtful; see the notes after them.", "structure": {"cell": {"a": 9.787, "c": 9.18}, "sites": [["Tm", "18f", 0.0356, 0.2499, 0.6403], ["U", "3a", 0, 0, 0], ["O", "18f", 0.029, 0.2187, 0.3964], ["O", "18f", 0.0331, 0.1976, 0.8851]], "relaxed_in": "r²SCAN", "starting_structure": "a calculated one from the Open Quantum Materials Database"}, "values": {"host_band_gap_eV": 3.72, "stable_charges": [3, 2, 1], "further_charges_may_be_stable": true, "transition_levels": [{"charges": "+3/+2", "above_valence_band_eV": 2.09, "below_conduction_band_eV": 1.63, "kind": "electron localised at the defect"}, {"charges": "+2/+1", "above_valence_band_eV": null, "below_conduction_band_eV": null}], "formation_energy_with_fermi_level_at_valence_band_top_eV": {"+3": -4.43, "+2": -2.34, "+1": null}, "formation_energy_with_fermi_level_in_mid_gap_eV": 1.15, "growth_for_these_energies": {"favours_the_defect": "most", "chemical_potentials_from_elements_at_0_K_eV": {"Tm": -5.27}, "in_equilibrium_with": ["solid Tm₂O₃ from the Materials Project", "solid TmUO₄ (structure by analogy)"]}, "opposite_growth": {"chemical_potentials_from_elements_at_0_K_eV": {"Tm": -8.46}, "in_equilibrium_with": ["O₂ gas at 1000 K and 1 bar", "solid Tm₂UO₆ (structure by analogy)"], "adds_to_formation_energy_eV": 3.19}, "unpaired_electrons_outside_4f_shells": {"+3": 0, "+2": 1}, "capture_of_a_carrier": {"charge_before": 2, "captures": "hole", "zero_phonon_line_eV": 2.09, "relaxation_energy_eV": 0.69, "mean_phonon_energy_meV": 76, "huang_rhys_factor": 9.0, "classical_barrier_to_nonradiative_capture_eV": 0.71, "emission_peak_if_radiative_eV": 1.4, "emission_width_at_300_K_eV": 0.57}}, "ground_state": {"method": "r²SCAN", "program": "our DFT code", "energy_above_hull_meV_per_atom": 0, "magnetic_order_without_4f_moments": "none"}, "notes_on_the_results": {"notes": ["Those differ slightly, which adds to the error of any difference between the runs, and can by itself fail a check.", "Aligned by the mean electrostatic potential, HSE06's valence-band top lies 0.73 eV below r²SCAN's, and its conduction-band bottom 0.88 eV above r²SCAN's, whose gap is 2.11 eV with the supercell's settings. These values leave out spin–orbit coupling, which narrows the ground state's gap by 0.18 eV. The 4f electrons of Tm are held in the core, so any band edge, level or trapping that they would bring is left out. Unless it is said below, a deep level stays put while those edges move, so its depth changes by that edge's shift.", "The formation energies and levels are from single points in our DFT code with r²SCAN, at the same k-point, on the structures that VASP relaxed: the perfect cell's and the defect's at a charge of +3, and also as the trapped electron distorts it. The elements' energies are our DFT code's too, as the chemical potentials are. The structures, the spins, the orbitals that decide which states count, the band masses and the relaxation that follows a capture are VASP's. So are r²SCAN's own gap and band edges above, and the energy by which the perfect crystal traps a carrier, which therefore compares only roughly with the energies here. Our DFT code holds the 4f electrons of Tm in the core too, with an f projector that was set by agreement with VASP.", "At the level (+3/+2) the electron is localised on a single U (one with 6 O neighbours). Its energy is taken from the orbital that it fills, in the distorted cell with that orbital empty, since r²SCAN would spread it out, and moves with the conduction-band bottom from r²SCAN to HSE06. The level (+2/+1) isn't given: a further electron may well be held like the one before it, but this method can't show how deeply. It isn't known whether the defect can turn negative.", "At a charge of +3, it has 6 O at 2.15 Å. At a charge of +2 the defect has the localised electron. 99% of its orbital is on one U. The U's 6 bonds to O, of 2.06 to 2.10 Å, lengthen by 0.05 Å.", "From its element at 0 K, whatever else that would form, it costs 5.27 eV less.", "At a charge of +2 the defect can capture a hole from the valence-band top, which frees 2.09 eV. The atoms then move, by 1.3 amu^½ Å in mass-weighted distance, and give 0.69 eV to phonons, so the emission peaks at 1.40 eV. Of that relaxation, 0.28 eV is the correction for the cell's size, mostly for the ions' polarisation beyond it. The motion and its forces are only those within the cell. By the forces that set off that motion, the phonons' mean energy is 76 meV, and so the Huang–Rhys factor is 9.0. That makes the band 0.54 eV wide at half its height in the cold, and 0.57 eV at 300 K. The two states' parabolas cross 0.71 eV up, which is the classical barrier to capture without light. Any error in HSE06's gap passes into these energies. Stiff modes rule the phonons' mean energy, so the Huang–Rhys factor is a lower bound. This isn't the light of a transition within Tm's own d or f shells, which wasn't calculated. The hole is taken from its band's edge, though by this method it first traps itself in this crystal, by 0.65 eV, which would lower the zero-phonon line by as much. In our tests in GaN, this method's emission peaks were 0.15 to 0.9 eV too low.", "Much of the conduction-band bottom lies on U, whose 5f levels r²SCAN misplaces, so the defect's levels are less sure than usual.", "By this method an electron also traps itself in the perfect crystal, by 0.74 eV, so no more than the rest of its depth binds it to the defect. Whether a charge more negative than +1 is stable isn't known, since that turns on an energy that this method can't give.", "These numbers aren't settled, and are only for information. With the Fermi level at the valence-band top, the formation energy came out at 1.12 eV or less at a charge of +1 and 4.68 eV or less at 0. A bound isn't a run's energy, but that of the next charge with a weakly bound carrier added.", "O₂ is taken as no richer than at 1000 K and 1 bar, and all else is at 0 K. With the Fermi level less than 1.48 eV above the valence-band top its energy is below zero, so it would form until it had pushed the Fermi level back.", "The size correction reaches 1.6 eV, so the energy at a charge of +3 is less sure. Only its likeliest places were calculated, so a lower one may have been missed. Only the nearest neighbours are listed, so longer bonds may be left out. HSE06 often makes so wide a gap too narrow, by a few tenths of an eV or, in the widest, by over 2 eV, so levels may lie further from one edge or both than is given, and one just inside the true gap may be missed. The edges' error also passes into the formation energies of charged states, and of those with a shallow or localised carrier."]}, "run_times": {"this_property": ["Our DFT code, r²SCAN single point (19 atoms, 54 k-points): 11 s on 4 vCPUs (AMD EPYC).", "Our DFT code, HSE06 single point with band energies (19 atoms, 54 k-points, bands at 1 k-point): 93 s on 16 vCPUs (AMD EPYC).", "Our DFT code, r²SCAN single point with band energies (19 atoms, 100 k-points, bands at 4 k-points): 16 s on 4 vCPUs (AMD EPYC).", "Our DFT code, r²SCAN DFPT Γ-point phonons, permittivity and Born charges with their ground state (19 atoms, 81 k-points, 200-point k-mesh for the field's response in a reduced basis): 10 min on 16 vCPUs (AMD EPYC).", "pydefect, finite-size charge corrections, 12 runs: 2 to 4 s each on 4 vCPUs, summing to 28 s.", "Our DFT code, r²SCAN single point, 3 runs (1 k-point): from 11 s (76 atoms) to 69 s (77 atoms, charged cell) on 16 vCPUs (Intel Xeon), summing to 2.4 min.", "Our DFT code, r²SCAN single point with band energies (19 atoms, 100 k-points, bands at 14 k-points): 6 s on 16 vCPUs (Intel Xeon).", "Its runs, timed or not, include those on the perfect crystal, and any on an element, but not those behind its hull of competing phases."]}}